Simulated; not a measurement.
{"formula": "Mg4Ag2Au", "space_group": "R-3m", "property": "optical response and colour of a metal", "method": {"name": "r²SCAN", "program": "dft", "known_error": "In our tests on 21 metals, its reflectance near 633 nm missed the measured one by 4 percentage points in the median, but by 19 to 28 in copper, TiN and AuAl₂, and in an earlier test by 38 in VN."}, "notes": ["The spectrum is that of independent particles, without local fields or spin–orbit coupling. The free electrons' damping isn't calculated, but taken as 0.1 eV. The transitions between bands are smeared by 0.1 eV, and their lifetimes, which would smooth peaks and dips, are left out.", "A reflectance is a flat surface's at normal incidence, and the colour is that of its mirror reflection in daylight. They and ε are means over polarisations. The film is free-standing and has that mean ε, and the sunlight is AM1.5G. The sphere is far smaller than the wavelength, and a value for a range is a mean over photon energy. The dip is the lowest clear local minimum from 390 to 750 nm, and its place is only rough.", "r²SCAN puts the filled d bands of Ag too high, so any transitions from them begin too low, in a true metal by some tenths of an eV.", "The lowest plasmon is taken as the first energy at which ε₁ rises through zero with an ε₂ under 2, or under 5 if that zero is sharp. The strongest peak of energy loss can lie far higher. Over 8 eV ε₁ often grazes zero, so the plasmon can be many eV wide, and another zero could have counted. Its energy hasn't been tested against measurement."], "structure": {"cell": {"a": 4.623, "c": 22.241}, "sites": [["Mg", "6c", 0, 0, 0.1272], ["Mg", "6c", 0, 0, 0.3774], ["Ag", "6c", 0, 0, 0.2524], ["Au", "3a", 0, 0, 0]], "relaxed_in": "r²SCAN", "starting_structure": "a calculated one from the Alexandria database"}, "values": {"unscreened_plasma_energy_of_free_electrons_eV": 5.85, "least_unscreened_plasma_energy_over_polarisations_eV": 4.5, "polarisation_of_plasmon_and_onset": "across c", "lowest_plasmon_eV": 8.63, "interband_onset_eV": null, "reflectance_percent": {"450 nm": 74, "550 nm": 75, "633 nm": 74, "650 nm": 75}, "permittivity_at_633_nm": {"ε1": -17, "ε2": 16}, "dip_in_reflectance": {"wavelength_nm": 470, "reflectance_percent": 72}, "interband_ε2": {"0.5 eV": 57, "0.75 eV": 55, "1 eV": 66, "1.25 eV": 38, "1.5 eV": 25, "2 eV": 16, "3 eV": 5.5, "5 eV": 2.5}, "plasmonic_quality_−ε1/ε2_at_633_nm": 1.0, "colour_CIELAB": {"L*": 89, "a*": -1, "b*": 0, "C*": 1}, "sunlight_absorbed_by_an_opaque_piece_percent": 23, "daylight_through_a_10_nm_film_percent": 24, "width_of_hyperbolic_range_eV": 0.0, "absorption_of_a_small_sphere_in_water_um2_per_um3": {"400 to 700 nm": 14, "700 to 1350 nm": 2.8}, "mean_interband_ε2_from_800_to_2500_nm": 49}, "ground_state": {"method": "r²SCAN", "program": "dft", "energy_above_hull_meV_per_atom": 75, "magnetic_order": "none"}, "notes_on_the_results": {"notes": ["The free electrons' plasma energy is 5.85 eV (6.4 across c and 4.5 along c). The plasmon is given for light polarised across c, where the crystal conducts best. With the transitions between bands, the lowest plasmon lies at 8.63 eV, where that polarisation's ε₁ rises through zero and ε₂, with the free electrons' part, is 1.0.", "Up to 8 eV, the mean ε₂ of the transitions between bands has a local peak of 69 at 0.9 eV. For light polarised across c, the ε₂ of the transitions between bands is already over 1 at 0.3 eV, the lowest energy that is looked at, so no onset is given. A clear window, in which it stays under 1 just above the plasmon, is looked for only where the plasmon lies under 5 eV.", "At 633 nm, depending on the polarisation, it reflects 72% across c and 78% along c, a contrast of 6 points.", "Between 0.5 and 5 eV, a small sphere of it in water absorbs with its most prominent peak at 4.80 eV, where its cross-section for each volume is 180 μm² per μm³ and ε is −2.6 + 2.3i for the polarisation that absorbs most. The sphere's plasmon needs ε₁ near −3.5 and a small ε₂.", "From 0.66 eV to 0.87 eV, ε₁ is negative for one polarisation and positive for another. But to count as hyperbolic it has to be larger in size than ε₂ in both, and no such range is 0.05 eV wide. Within that stretch it comes nearest at 0.76 eV, where ε is −49 + 51i across c and 19 + 87i along c."]}, "run_times": {"this_property": ["r²SCAN single point with independent-particle optics (7 atoms, 500 k-points, 90 bands, k·p interpolation between the k-points): 51 s on 4 vCPUs (AMD EPYC)."]}}